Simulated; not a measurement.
{"formula": "CsSm(CO3)2", "space_group": "C2/c", "property": "doping limits", "method": {"name": "r²SCAN supercells of the charged native defects, at one k-point, corrected for their size, and set against HSE06's band edges", "program": "VASP 6.6.1, with our DFT code for the band edges and the permittivity, and pydefect 0.10.1 for the correction", "known_error": "Where two crystals' limits differed by 0.75 eV or more, the one with the lower value had reached the higher measured carrier density in 26 of 26 p-type pairs, mostly against three oxides, and 36 of 47 n-type ones, and in wide gaps the limits can be too hopeful by 0.7 eV or more."}, "notes": ["A limit is the Fermi level at which the first of these native defects costs nothing, and says nothing of whether a dopant dissolves or is shallow.", "The remaining notes are on the crystal's structure and ground state.", "Sm is calculated as trivalent, with its 4f electrons held in the core, so their moment and levels are left out. Its PAW file is pslibrary's, regenerated with an added f projector that was set by agreement with VASP.", "Sm's empty 4f level may really lie below the conduction band, and narrow the gap.", "The gap in r²SCAN is usually too narrow, unless a real 4f level lies inside it."], "caution": "The crystal's structure or ground state is in some doubt; see the notes after the results.", "values": {"host_band_gap_eV": 6.05, "p_type_limit_above_valence_band_eV": null, "n_type_limit_below_conduction_band_eV": null, "growth_for_these_limits": "the best for each doping", "are_only_lower_bounds": true}, "structure": {"cell": {"a": 9.132, "b": 9.396, "c": 7.411, "beta": 111.13}, "sites": [["Cs", "4e", 0, 0.1, 0.25], ["Sm", "4e", 0, 0.5951, 0.25], ["C", "8f", 0.2207, 0.3739, 0.2401], ["O", "8f", 0.0855, 0.3811, 0.0971], ["O", "8f", 0.1779, 0.2202, 0.753], ["O", "8f", 0.2438, 0.4671, 0.3742]], "relaxed_in": "r²SCAN", "starting_structure": "a calculated one from the Alexandria database"}, "ground_state": {"method": "r²SCAN", "program": "our DFT code", "energy_above_hull_meV_per_atom": 13, "magnetic_order_without_4f_moments": "none"}, "notes_on_the_results": {"notes": ["The limits are from vacancies of Cs, Sm, C and O; the vacancy of a whole CO₃ ion; interstitial Cs, Sm, C and O; the antisites O on Cs, O on Sm, O on C, Cs on O, Sm on O, Sm on Cs, C on O and Cs on Sm. Net charges are in brackets, with any spin. With its electrons paired, each is taken at its usual charges, or, if it has none, at growing charges of both signs, up to one that is too great for it, and beyond 4 only as far as its ions' full charges lead. Unpaired electrons are tried where one of those states has a level for them. A listed state needn't be the defect's stable one anywhere in the gap, and at a high charge may include carriers that the host traps beside it. No molecular ion was calculated as an interstitial. The supercell has 80 atoms, and its images lie 9.5 Å apart. There, at one mean-value k-point, away from Γ, VASP relaxed 134 defect structures with PBEsol, and then, with r²SCAN, each defect's best at each charge that it held. A relaxation stops, often at its first step in the second functional, once it is predicted to gain under 4 meV more in the first or 8 meV in the second, and that gain is counted. One that runs out of steps may have up to 50 meV left. The size correction (after Kumagai and Oba) uses a static permittivity of 7.7 to 8.0 by axis.", "Aligned by the mean electrostatic potential, HSE06's valence-band top lies 0.86 eV below r²SCAN's, and its conduction-band bottom 0.42 eV above r²SCAN's, whose gap is 4.76 eV with the supercell's settings. The 4f electrons of Sm are held in the core, so any band edge, level or trapping that they would bring is left out. HSE06 can make a gap this wide too narrow, and both limits too hopeful. In our tests the limits were up to 0.7 eV too hopeful in main-group oxides and nitrides, and the gaps fell shortest in salts, while those of titanates and a tantalate were about right. The chemical potentials are bounded by the crystal's competing phases, calculated in our DFT code with r²SCAN at 0 K, and by O₂ at 1000 K and 1 bar, with free energies from CODATA and the NIST-JANAF tables. Any lower form of its own formula is ignored.", "p-type limit: not settled, since a calculation gave no energy for interstitial C (4+), which might pin first. The structures that did settle put it at 0.94 eV or more, counted from the valence-band top into the gap. With the Fermi level at that value, the O vacancy (2+) costs nothing. This is with chemical potentials, counted from the elements at 0 K, of −3.25 eV for Cs, −9.33 eV for Sm, −1.89 eV for C and −1.10 eV for O, in equilibrium with O₂ gas at 1000 K and 1 bar, solid CO₂ from the Materials Project and solid Cs₂C₂O₅ from our own calculations.", "In that growth, with the Fermi level at the valence-band top, the formation energies, in the order in which the donors would pin it, are −1.89 eV for the O vacancy (2+), −1.60 eV for Sm on Cs (2+), −1.15 eV for the CO₃ vacancy (2+), −1.17 eV for Cs on O (3+), −0.33 eV for interstitial Sm (3+), 2.12 eV for C on O (3+, spin 1/2), 2.87 eV for Sm on O (4+, spin 1/2), 0.98 eV for the O vacancy (+, spin 1/2), 3.07 eV for Sm on O (3+), 2.06 eV for Cs on O (2+, spin 1/2), 1.31 eV for interstitial Cs (+), 3.13 eV for C on O (2+), 3.15 eV for interstitial Sm (2+, spin 1/2), 4.03 eV for O on C (2+), 2.87 eV for the CO₃ vacancy (+, spin 1/2), 2.99 eV for Sm on Cs (+, spin 1/2), 6.18 eV for Sm on O (2+, spin 1/2), 4.01 eV for O on Cs (+), 4.18 eV for O on C (+, spin 1/2), 4.29 eV for Cs on O (+), 5.81 eV for C on O (+, spin 1/2), 8.27 eV for O on Sm (+) and 10.35 eV for Sm on O (+). For Sm on O (5+) and C on O (4+) there is only a rough estimate from PBEsol, by which each would pin the Fermi level later. Around the O vacancy (2+), one C atom nearby moves 1.3 Å away from the site, and then has 3 O at 1.23 to 1.43 Å.", "n-type limit: not settled, since a calculation gave no energy for interstitial O (2−), which might pin first. The structures that did settle put it at 1.44 eV or more, counted from the conduction-band bottom into the gap. With the Fermi level at that value, the Cs vacancy (−) costs nothing. This is with chemical potentials, counted from the elements at 0 K, of −1.72 eV for Cs, −5.55 eV for Sm, 0.00 eV for C and −2.62 eV for O, in equilibrium with elemental C, solid Cs₂CO₃ from the Materials Project and solid Sm₂O₂(CO₃) (structure by analogy). The limit depends on how stable solid Sm₂O₂(CO₃) really is, for which only a predicted structure was used.", "In that growth, with the Fermi level at the conduction-band bottom, the formation energies, in the order in which the acceptors would pin it, are −1.44 eV for the Cs vacancy (−), −2.46 eV for Cs on Sm (2−), −2.83 eV for the Sm vacancy (3−), −3.21 eV for the C vacancy (4−), −1.18 eV for the C vacancy (3−, spin 1/2), −1.40 eV for O on C (4−), 0.39 eV for O on C (3−, spin 1/2), 0.47 eV for the Sm vacancy (2−, spin 1/2), 1.06 eV for C on O (2−), 1.81 eV for O on Sm (3−), 3.20 eV for O on C (2−), 1.66 eV for Cs on Sm (−, spin 1/2), 3.70 eV for O on Sm (2−, spin 1/2), 2.20 eV for C on O (−, spin 1/2), 3.49 eV for O on Cs (−), 8.08 eV for Sm on O (2−, spin 1/2), 5.86 eV for O on C (−, spin 1/2), 7.56 eV for O on Sm (−), 8.44 eV for Cs on O (−) and 8.82 eV for Sm on O (−). For a lower form of O on Sm (3−), O on Sm (5−), O on C (6−), a lower form of Cs on O (−) and Sm on O (3−) there is only a rough estimate from PBEsol, by which each would pin the Fermi level later. Around the Cs vacancy (−), its 10 nearest O (at first 2.99 to 3.42 Å away) move about 0.05 Å outwards, and its 4 nearest C (at first 3.29 Å away) move by under 0.05 Å on average.", "O on Cs (3+), O on Cs (2+), O on Sm (3+), O on Sm (2+), O on C (4+), O on C (3+), Sm on Cs (3+), C on O (6+) and C on O (5+) are left out, since each doesn't hold that charge here, and takes electrons from the valence band or from distant atoms. Cs on O (3−), Cs on O (2−), C on O (4−) and C on O (3−) are left out, since each doesn't hold that charge here, and gives electrons to the conduction band or to distant atoms. O on Cs (3−) is left out, since it gave no energy, so a limit may in truth lie deeper in the gap. Whether a defect holds a charge was tested only in PBEsol or r²SCAN, so a state that is left out might be held with the Fermi level between r²SCAN's band edge and HSE06's. One of the runs for each of O on Sm (+), Sm on O (5+) and O on Sm (2−, spin 1/2) gave no usable energy, so a cheaper form may have been missed. A hole or an electron in a wide orbital that is made of a band's own states is taken to move with that band's edge from r²SCAN to HSE06. The formation energies above include that change, which is 1.73 eV for O on Sm (+) and 0.84 eV for Cs on O (−).", "The remaining notes are on the crystal's structure and ground state.", "The crystal lies 13 meV per atom above another structure of this formula, one built by analogy with a form of CsPrC₂O₆, in space group P-1."]}, "run_times": {"this_property": ["Our DFT code, r²SCAN single point (20 atoms, 36 k-points): 16 s on 4 vCPUs (Intel Xeon).", "Our DFT code, HSE06 single point with band energies (20 atoms, 18 k-points, bands at 1 k-point): 37 s on 16 vCPUs (AMD EPYC).", "Our DFT code, r²SCAN single point with band energies (20 atoms, 63 k-points, bands at 4 k-points): 33 s on 4 vCPUs (Intel Xeon).", "Our DFT code, r²SCAN DFPT Γ-point phonons, permittivity and Born charges with their ground state (20 atoms, 36 k-points): 3.6 min on 16 vCPUs (AMD EPYC).", "pydefect, finite-size charge corrections, 170 runs: 2 to 5 s each on 4 vCPUs, summing to 7.5 min.", "Our DFT code, r²SCAN DFPT permittivity and Born charges with their ground state (20 atoms, 36 k-points): 1.9 min on 16 vCPUs (Intel Xeon).", "Our DFT code, RPA@r²SCAN dielectric matrix at one q-point with its ground state (20 atoms, 2 k-points, 1,237 empty bands, 150 eV screening cutoff): 29 s on 16 vCPUs (Intel Xeon).", "Our DFT code, DD-RSH-CAM single point (20 atoms, 18 k-points): 61 s on 16 vCPUs (Intel Xeon).", "Our DFT code, DD-RSH-CAM's screened stand-in single point with band energies (20 atoms, 18 k-points, bands at 1 k-point): 65 s on 16 vCPUs (Intel Xeon).", "Its runs, timed or not, include those on the perfect crystal, and any on an element, but not those behind its hull of competing phases."]}}